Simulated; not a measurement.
{"material": "amorphous LaPO₄ on 4H-SiC", "family": "amorphous insulators on GaN and silicon carbide", "design": {"channel": "4H-SiC", "host": "La", "guest": "P", "share": 0.5, "nitrogen": 0}, "what": "one cell of amorphous LaPO₄", "formula": "La17O68P17", "method": "Quenched from the melt with the learned potential PET-MAD, which also gave the vibrations, and relaxed with its cell in r²SCAN (our DFT code). The gap with vibrations is from one snapshot, so its difference from the gap at rest is noisy. A gap is at Γ. It passes over one filled level for every 20 anions, and up to as many empty ones that are spread over fewer than ten atoms. The optical permittivity is from r²SCAN in VASP.", "check_against_measurements": {"summary": "Barriers for holes were compared with 18 photoemission values from three groups, mostly of simple oxides on GaN. A change of insulator within one group's values was 0.63 eV off, against 1.03 eV for predicting no change, but among the metal oxides alone it was hardly better than predicting no change. Barriers for electrons failed the same check (1.6 eV off, no better than no change), and oxynitrides, the interface's own dipole and the other properties are unchecked.", "properties": {"barrier for holes": {"bar": "missed, with an error in a change of 0.63 eV, where 0.5 was allowed and predicting no change gives 1.03", "least_change_taken_as_resolved": "0.65 eV"}}, "failed": {"barrier for electrons": "an error in a change of 1.63 eV, against a bar of 0.50 and 1.60 for predicting no change"}}, "known_limit": "Against 12 measured cases on GaN and SiC, ten of this method's conduction edges were within about 0.8 eV, as often high as low. MgO's was about 3 eV too low, and that of an oxide of Al and Ti 1.5 eV too high. So a change in the barrier for electrons between insulators was no better than predicting none.", "caveats": ["By our own rule, a cell is partly crystallised if its cations' strongest Bragg peak is over half a perfect crystal's. Glassy ones have 0.15 to 0.4 of it, and some lie between.", "The hybrid's gaps of these glasses can miss those of real films by about 2 eV either way. Silica's is 9.9 eV against a measured 8.9 (Afanas'ev and Stesmans, 2000), and MgO's barriers on GaN are 2.3 eV for holes and 0.1 for electrons, against a measured 1.2 and 2.8 (Supardan and colleagues, 2019)."], "quench_ps": 14.1, "partly_crystallised": false, "density_g_cm3": 4.35, "optical_permittivity_zz": 3.069, "gap_ev": {"r2scan": 4.795, "hse06": 6.491, "dielectric_dependent_pbe0": 7.9, "dielectric_dependent_pbe0_with_vibrations": 7.564}, "cations": {"La": {"anions_around": 8.0, "median_bond_angstrom": 2.54}, "P": {"anions_around": 4.0, "median_bond_angstrom": 1.536}}, "largest_force_left_ev_angstrom": 0.038, "structure_from_learned_potential": {"lattice_angstrom": [[11.484, 0.0, 0.0], [0.0, 11.484, 0.0], [0.0, 0.0, 11.484]], "sites_fractional": [["La", 0.8798, 0.694, 0.3822], ["La", 0.9145, 0.7481, 0.0427], ["O", 0.8137, 0.0601, 0.9734], ["O", 0.4959, 0.9973, 0.6082], ["P", 0.6335, 0.5094, 0.4264], ["O", 0.5287, 0.1269, 0.7789], ["O", 0.5913, 0.5071, 0.9281], ["P", 0.8962, 0.3506, 0.8722], ["O", 0.0484, 0.8025, 0.4514], ["O", 0.6345, 0.2946, 0.9743], ["La", 0.6123, 0.0744, 0.9728], ["O", 0.476, 0.0451, 0.2974], ["O", 0.0219, 0.6712, 0.2192], ["P", 0.2256, 0.2835, 0.4667], ["P", 0.7714, 0.8027, 0.7874], ["La", 0.5587, 0.2483, 0.5895], ["O", 0.4912, 0.4788, 0.1264], ["O", 0.3203, 0.7613, 0.9377], ["O", 0.778, 0.815, 0.1973], ["O", 0.5349, 0.6779, 0.0374], ["La", 0.3429, 0.5137, 0.2875], ["O", 0.1221, 0.7385, 0.996], ["O", 0.7507, 0.7968, 0.9186], ["O", 0.4028, 0.8145, 0.4484], ["O", 0.2091, 0.9016, 0.335], ["O", 0.4444, 0.3509, 0.8889], ["O", 0.5259, 0.5342, 0.3557], ["O", 0.3868, 0.5247, 0.7693], ["La", 0.9591, 0.3677, 0.4374], ["O", 0.2225, 0.1264, 0.9198], ["P", 0.945, 0.0541, 0.9586], ["P", 0.362, 0.3975, 0.7829], ["O", 0.1253, 0.9723, 0.6798], ["P", 0.8374, 0.2234, 0.6625], ["P", 0.664, 0.8763, 0.222], ["O", 0.2857, 0.7037, 0.1485], ["O", 0.4813, 0.6851, 0.6016], ["O", 0.8304, 0.2494, 0.7989], ["O", 0.9028, 0.2445, 0.2794], ["P", 0.2846, 0.1144, 0.0399], ["P", 0.2432, 0.6853, 0.0212], ["O", 0.2498, 0.5556, 0.9951], ["O", 0.691, 0.9935, 0.2979], ["O", 0.9971, 0.5307, 0.0583], ["P", 0.5802, 0.3752, 0.8871], ["O", 0.2461, 0.9945, 0.0906], ["O", 0.2684, 0.1703, 0.5273], ["O", 0.6266, 0.1663, 0.1822], ["O", 0.9234, 0.4875, 0.262], ["O", 0.5836, 0.8061, 0.3012], ["La", 0.0517, 0.1244, 0.2344], ["O", 0.3284, 0.3527, 0.4196], ["La", 0.1726, 0.9176, 0.8712], ["P", 0.5962, 0.1016, 0.2946], ["O", 0.3129, 0.6168, 0.4636], ["O", 0.2371, 0.2146, 0.1173], ["P", 0.0771, 0.9004, 0.366], ["O", 0.1477, 0.3446, 0.5588], ["O", 0.4161, 0.113, 0.0276], ["La", 0.778, 0.541, 0.6565], ["O", 0.7231, 0.4356, 0.3604], ["O", 0.3344, 0.0224, 0.7456], ["O", 0.0056, 0.1413, 0.0392], ["O", 0.8559, 0.4676, 0.8288], ["O", 0.6184, 0.1739, 0.4019], ["O", 0.894, 0.7577, 0.7555], ["O", 0.6784, 0.7201, 0.7267], ["La", 0.617, 0.8325, 0.5247], ["P", 0.3665, 0.7132, 0.5359], ["La", 0.3836, 0.8743, 0.2223], ["O", 0.5936, 0.9168, 0.1165], ["O", 0.9569, 0.1763, 0.6263], ["O", 0.5096, 0.9143, 0.8188], ["O", 0.1372, 0.4761, 0.2151], ["O", 0.9889, 0.9288, 0.9917], ["O", 0.3843, 0.32, 0.6792], ["O", 0.0608, 0.0165, 0.4359], ["O", 0.2415, 0.3675, 0.8293], ["O", 0.6067, 0.4465, 0.5423], ["O", 0.2858, 0.7698, 0.6268], ["La", 0.9314, 0.9497, 0.6151], ["La", 0.1437, 0.3772, 0.0094], ["La", 0.2714, 0.9627, 0.5407], ["P", 0.0224, 0.5411, 0.1893], ["O", 0.1401, 0.257, 0.3658], ["O", 0.7414, 0.1395, 0.6339], ["O", 0.7019, 0.5467, 0.1131], ["O", 0.6903, 0.6276, 0.4641], ["O", 0.8747, 0.3315, 0.9996], ["O", 0.9916, 0.0668, 0.8336], ["La", 0.4847, 0.6966, 0.8267], ["La", 0.7593, 0.3421, 0.1755], ["O", 0.9166, 0.5496, 0.5166], ["O", 0.82, 0.3393, 0.5994], ["La", 0.1519, 0.1968, 0.7249], ["O", 0.807, 0.8456, 0.4931], ["P", 0.4681, 0.0142, 0.7398], ["P", 0.5788, 0.5574, 0.0671], ["O", 0.0025, 0.9084, 0.257], ["O", 0.7532, 0.9224, 0.7329], ["O", 0.0249, 0.33, 0.8423], ["O", 0.6226, 0.3735, 0.7634]]}, "structure_after_r2scan": {"lattice_angstrom": [[11.491, 0.142, 0.164], [0.142, 11.422, -0.186], [0.164, -0.186, 11.57]], "sites_fractional": [["La", 0.8842, 0.6901, 0.4001], ["La", 0.9479, 0.7673, 0.0825], ["O", 0.8092, 0.1006, 0.9884], ["O", 0.4863, 0.9884, 0.5962], ["P", 0.6414, 0.4996, 0.4155], ["O", 0.5228, 0.1245, 0.7638], ["O", 0.5655, 0.4958, 0.936], ["P", 0.9151, 0.3811, 0.8704], ["O", 0.0706, 0.7853, 0.4509], ["O", 0.6098, 0.2785, 0.9679], ["La", 0.6191, 0.0576, 0.9446], ["O", 0.4711, 0.0435, 0.2895], ["O", 0.0186, 0.6446, 0.2399], ["P", 0.2124, 0.2649, 0.456], ["P", 0.7813, 0.7892, 0.814], ["La", 0.5849, 0.2429, 0.5885], ["O", 0.428, 0.4879, 0.1178], ["O", 0.3301, 0.821, 0.966], ["O", 0.7658, 0.7892, 0.204], ["O", 0.5207, 0.6727, 0.0466], ["La", 0.339, 0.5069, 0.3212], ["O", 0.1277, 0.765, 0.9737], ["O", 0.8247, 0.7656, 0.9344], ["O", 0.3843, 0.7907, 0.4632], ["O", 0.2034, 0.9131, 0.328], ["O", 0.4307, 0.3478, 0.8668], ["O", 0.5315, 0.5065, 0.3475], ["O", 0.4198, 0.5229, 0.7399], ["La", 0.9414, 0.3503, 0.4315], ["O", 0.2359, 0.1548, 0.921], ["P", 0.9417, 0.0895, 0.9813], ["P", 0.3725, 0.4036, 0.7504], ["O", 0.1079, 0.9579, 0.6872], ["P", 0.848, 0.2256, 0.6763], ["P", 0.6536, 0.8612, 0.2056], ["O", 0.2592, 0.7231, 0.1428], ["O", 0.5049, 0.697, 0.6093], ["O", 0.852, 0.27, 0.8049], ["O", 0.8853, 0.217, 0.292], ["P", 0.2948, 0.1362, 0.0389], ["P", 0.2494, 0.7219, 0.0121], ["O", 0.2857, 0.6075, 0.9487], ["O", 0.6807, 0.9758, 0.2875], ["O", 0.041, 0.5351, 0.0543], ["P", 0.5674, 0.3667, 0.885], ["O", 0.2222, 0.0426, 0.1038], ["O", 0.248, 0.1541, 0.5224], ["O", 0.6273, 0.1606, 0.1846], ["O", 0.9474, 0.4422, 0.2343], ["O", 0.5538, 0.8046, 0.2727], ["La", 0.0364, 0.1011, 0.2329], ["O", 0.3168, 0.3262, 0.4054], ["La", 0.1668, 0.9476, 0.8711], ["P", 0.5931, 0.0931, 0.29], ["O", 0.3319, 0.589, 0.5141], ["O", 0.2915, 0.2538, 0.1038], ["P", 0.0771, 0.8885, 0.3705], ["O", 0.1394, 0.3412, 0.546], ["O", 0.4157, 0.0747, 0.0251], ["La", 0.763, 0.5453, 0.6606], ["O", 0.7384, 0.426, 0.3522], ["O", 0.3229, 0.0328, 0.7342], ["O", 0.9889, 0.1892, 0.0572], ["O", 0.8938, 0.4839, 0.7944], ["O", 0.6176, 0.1535, 0.4052], ["O", 0.8737, 0.755, 0.7186], ["O", 0.6757, 0.7092, 0.7901], ["La", 0.598, 0.8338, 0.4814], ["P", 0.3778, 0.7017, 0.5646], ["La", 0.3762, 0.9012, 0.1743], ["O", 0.6079, 0.9066, 0.0928], ["O", 0.9688, 0.1854, 0.6306], ["O", 0.4947, 0.9164, 0.8056], ["O", 0.1631, 0.4709, 0.2126], ["O", 0.9842, 0.9722, 0.0359], ["O", 0.3962, 0.3147, 0.6529], ["O", 0.0381, 0.9989, 0.4448], ["O", 0.2445, 0.3993, 0.7885], ["O", 0.6169, 0.445, 0.5342], ["O", 0.3045, 0.7624, 0.6644], ["La", 0.9103, 0.9488, 0.6313], ["La", 0.2142, 0.4122, 0.9982], ["La", 0.2536, 0.9445, 0.546], ["P", 0.041, 0.5208, 0.1857], ["O", 0.1269, 0.2347, 0.3592], ["O", 0.7641, 0.125, 0.6688], ["O", 0.6484, 0.506, 0.1322], ["O", 0.6842, 0.6265, 0.4436], ["O", 0.8527, 0.3901, 0.9851], ["O", 0.9963, 0.0826, 0.858], ["La", 0.47, 0.702, 0.8344], ["La", 0.7708, 0.3217, 0.1582], ["O", 0.9014, 0.5384, 0.5154], ["O", 0.8018, 0.3237, 0.6012], ["La", 0.157, 0.2192, 0.7201], ["O", 0.7932, 0.8489, 0.5014], ["P", 0.4572, 0.0145, 0.7264], ["P", 0.5399, 0.5447, 0.0741], ["O", 0.9968, 0.8806, 0.2665], ["O", 0.75, 0.9198, 0.8026], ["O", 0.0438, 0.3437, 0.8697], ["O", 0.6265, 0.3697, 0.7673]]}, "run_times": ["r²SCAN and HSE06 on the channel's crystal in our DFT code (8 atoms): 8 s on 16 vCPUs (Intel Xeon).", "melt, quench and vibrations of the glass with PET-MAD, 6 runs (102 atoms): 2,076 to 2,611 s each on 4 vCPUs (AMD EPYC).", "r²SCAN relaxation of the glass in our DFT code, 6 runs (102 atoms): 250 to 768 s each on 16 vCPUs (AMD EPYC, Intel Xeon).", "levels of the glass in our DFT code, once with HSE06 and twice with dielectric-dependent PBE0, 6 runs (102 atoms): 249 to 305 s each on 16 vCPUs (AMD EPYC).", "melt and quench of the insulator on the channel with PET-MAD, 10 runs (276 atoms): 1,355 to 2,078 s each on 16 vCPUs (AMD EPYC).", "r²SCAN relaxation of the stack in our DFT code, 10 runs (372 atoms): 256 to 1,063 s each on 16 vCPUs (AMD EPYC, Intel Xeon)."]}